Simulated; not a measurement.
{"formula": "Na2Ti2Sb2O", "space_group": "I4/mmm", "property": "sound speeds, the Debye temperature, and rough estimates of the thermal conductivity", "method": {"name": "Christoffel's equation for sound, starting from the crystal as relaxed in AM05", "program": "VASP 6.6.1", "in_general": "The elastic constants, from strained cells in the ground state's own method, give the speeds and the Debye temperature. Cahill's model gives the conductivity of a glass, and Slack's formula a rough one for the crystal, with no scattering calculated and the anharmonicity guessed from Poisson's ratio. In our test on 51 measured crystals, with r²SCAN's elastic constants, Slack's was typically off by a factor of 2.6, either way. The ground state's own program gives the stresses. Our own scripts fit the elastic constants to them, and apply the published formulas."}, "caution": "Some of these results are doubtful; see the notes after them.", "values": {"longitudinal_sound_speed_of_a_polycrystal_in_km/s": null, "shear_sound_speed_of_a_polycrystal_in_km/s": null, "Debye_mean_of_the_sound_speeds_in_km/s": null, "highest_sound_speed_in_any_direction_in_km/s": null, "lowest_sound_speed_in_any_direction_in_km/s": null, "acoustic_impedance_of_a_polycrystal_in_MRayl": null, "Debye_temperature_from_the_elastic_constants_in_K": null, "least_lattice_thermal_conductivity_at_300_K_by_Cahill's_model_in_W/(m_K)": null, "lattice_thermal_conductivity_at_300_K_by_Slack's_formula_in_W/(m_K)": null}, "structure": {"cell": {"a": 4.093, "c": 16.756}, "sites": [["Na", "4e", 0, 0, 0.1833], ["Ti", "4c", 0, 0.5, 0], ["Sb", "4e", 0, 0, 0.3803], ["O", "2a", 0, 0, 0]], "relaxed_in": "AM05", "starting_structure": "a measured one from the Crystallography Open Database"}, "notes_on_the_results": {"notes": ["Sound, from the elastic constants by VASP's AM05: there are no speeds to give.", "Elastic constants in GPa (atoms relaxed under strains of about 2%, x along a and y in the plane of a and b): C₁₁ = 89.4, C₁₂ = 96.6, C₁₃ = 30.1, C₃₃ = 57.1, C₄₄ = 25.2, C₆₆ = 33.0.", "The crystal is mechanically unstable, and has no moduli: a strain in the proportions ε₁ = 1, ε₂ = −1 lowers its energy."]}, "run_times": {"this_calculation": ["The learned potential PET-OMat, finite-difference Hessian to precondition DFT's relaxation, 4 runs (7 atoms): 8 to 9 s each on 4 vCPUs (Intel Xeon), summing to 35 s.", "VASP, AM05 relaxation in a fixed cell for the elastic constants, 4 runs (7 atoms, 17×17×17 k-mesh): from 30 min (3 steps) to 2.0 h (4 steps) on 16 vCPUs, summing to 4.8 h.", "Together these used 77 vCPU-hours."]}}